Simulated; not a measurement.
{"formula": "CrAs", "space_group": "Pnma", "property": "relaxed structure and ground state", "method": {"name": "PBE+D3", "program": "dft", "in_general": "The crystal is relaxed with density functional theory in a plane-wave PAW code, using PBE+D3, with spin. That is PBE, a GGA functional, with the D3(BJ) correction for dispersion forces. DFT starts from a learned potential's guess (PET-MAD or PET-OMat) where that lies near the starting structure, and from the starting structure too where the guess goes far. A few collinear magnetic orders are tried wherever a moment survives, and the relaxation keeps the starting symmetry unless such an order lowers it. All this is at 0 K, for perfectly ordered crystals, without zero-point energy, spin–orbit coupling or a Hubbard U."}, "values": {"volume_Å3_per_atom": 14.67, "density_g_per_cm3": 7.18, "formation_energy_eV_per_atom": -0.233, "band_gap_eV": 0.0, "magnetic_order": "antiferromagnetic", "net_spin_moment_μB_per_formula_unit": 0.0, "largest_atomic_spin_moment_μB": 1.9}, "structure": {"cell": {"a": 5.468, "b": 3.56, "c": 6.028}, "sites": [["Cr", "4c", 0.0119, 0.25, 0.195], ["As", "4c", 0.1922, 0.25, 0.5822]], "relaxed_in": "PBE+D3", "starting_structure": "a measured one from the Crystallography Open Database", "before_relaxation": {"space_group": "Pnma", "cell": {"a": 5.741, "b": 3.486, "c": 6.222}, "sites": [["Cr", "4c", 0.01, 0.25, 0.19], ["As", "4c", 0.2, 0.25, 0.58]]}}, "measured": ["Measured at an unlisted temperature: a = 5.741 Å, b = 3.486 Å and c = 6.222 Å (Wyckoff, Crystal Structures, volume 1, 1963; COD 9008929). The relaxed volume is 5.8% smaller. In the measured cell, the relaxed fractional coordinates put every atom within 0.05 Å of its measured place."], "notes_on_the_results": {"notes": ["Relaxed CrAs: space group Pnma, 8 atoms in the primitive cell, 14.67 Å³ per atom, 7.18 g/cm³", "Neighbours: Cr has 6 As at 2.42 to 2.53 Å and 4 Cr (2 at 2.81 and 2 at 2.95 Å) [CrAs₆ octahedron, angles 71 to 106°]. As has 6 Cr at 2.42 to 2.53 Å.", "Formation energy: −0.233 eV per atom, from antiferromagnetic bcc Cr (space group Im-3m) and grey As (space group R-3m).", "Magnetism: antiferromagnetic, with no net moment. Spins are opposed in all of the Cr–Cr pairs at 2.81 Å and in all at 2.95 Å. The spins form alternating (101) layers, 1.6 to 2.5 Å apart. The moments within atomic spheres, whose radii are about 0.4 of each atom's shortest bond and so grow with it, are Cr ±1.90 μB.", "This is the lowest state found from 15 collinear starts. On the structure relaxed from parallel spins, rougher runs with fewer k-points give the states these energies in meV per Cr, by the share of Cr–Cr pairs that are opposed: half at 2.84 Å, all at 3.17 Å and all at 5.60 Å, −37; half at 2.84 Å, all at 3.17 Å and none at 5.60 Å, −34; this order (all at 2.84 Å, all at 3.17 Å and none at 5.60 Å), −15.6; parallel, 0. With each relaxed and with the full k-points, this state lies 79 meV per Cr below parallel spins. The order that is lowest in the list was relaxed too, and ended clearly higher. The list leaves out further states, from +9.1 up.", "This order ends lower than in the list, after a relaxation that strains the crystal by up to 2.7% and shifts atoms by up to 0.13 Å.", "Band gap (PBE+D3): none, so it is a metal. The density of states at the Fermi level, averaged over about 0.1 eV, is 0.37 per eV per atom."]}, "run_times": {"this_calculation": ["PBE+D3 single point, 15 runs: from 6 s (8 atoms, 90 k-points, spin-polarised) to 84 s (16 atoms, 140 k-points, spin-polarised, light settings) on 4 vCPUs, summing to 6.5 min.", "PBE+D3 single point, 8 runs (16 atoms, spin-polarised, light settings): from 6 s (150 k-points) to 23 s (189 k-points) on 16 vCPUs, summing to 80 s.", "PBE+D3 relaxation, 4 runs (spin-polarised): from 16 s (8 atoms, 320 k-points, 7 steps) to 2.2 min (16 atoms, 160 k-points, 6 steps) on 16 vCPUs, summing to 3.2 min.", "PBE+D3 single point with band energies (8 atoms, 756 k-points, bands at 315 k-points, spin-polarised): 37 s on 16 vCPUs (Intel Xeon).", "s-dftd3, D3 dispersion energies at several volumes (8 atoms): 1 s on 4 vCPUs (AMD EPYC).", "Together these used 1.8 vCPU-hours."]}}